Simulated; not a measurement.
{"material": "amorphous SiO₂/largely crystalline HfO₂ with an oxide layer of 50% Ba and 50% Th", "family": "dipole layers between amorphous silica and largely crystalline hafnia", "design": {"dopant": "Ba", "codopant": "Th", "share": 50}, "added_cations_1e14_per_cm2": {"Ba": 3.63, "Th": 3.63}, "method": "Learned potentials made this structure. NEP89 quenched the two films, and PET-MAD relaxed them, and then, with every mass set to 25 u, melted the middle of the stack at 5000 K, held it at 3200 K for 4.5 ps, cooled it to 1400 K in 9 ps and then to 100 K, and relaxed it. r²SCAN at 500 eV (PAW, Γ point, dipole correction) then relaxed it for up to 12 steps, towards 0.12 eV/Å. Atoms tagged 0 stayed where the potentials put them, and those tagged 2 moved as one body. The undoped stacks' and crystalline oxides' values were calculated beforehand in the DFT code, with the same PAW files. A threshold shift is the vacuum step of a blank, which is the same stack with a layer of HfO₂, less this stack's.", "check_against_measurements": "This method missed its check: for six elements, differences between mean shifts were 0.32 V off, where 0.25 was allowed and predicting no change gives 0.44. That supports a large change's direction, and not its size. The other quantities are unchecked. No measured shift was compared for Ba. No measured shift was compared for Th.", "limits": "There is no silicon channel, gate metal or fixed charge, and the layer was put at the interface by hand. The potentials have no explicit long-range electrostatics. PET-MAD's energies favour large dipoles more than r²SCAN's do, so it probably exaggerates differences between layers. The slab's free faces can set its gap. The melt's height is fixed by an assumed volume for each oxide, which the added thickness mostly repeats.", "note": "This is one small glass. Its step scatters from glass to glass by 0.6 to 1.2 V, depending on the layer, so only the mean of many is a prediction. A state's shares are as the DFT code divides it among the atoms, and another division would give other shares.", "zero_of_the_shifts": "The blank only adds HfO₂ to HfO₂, which should shift nothing, yet its vacuum step lies 0.26 ± 0.05 V from that of the stack with no layer, for an unknown cause. So the zero of these shifts is unsure by about that much, and those from the blank were mostly more negative than the measured ones.", "threshold_shift_of_all_cells_V": {"mean": -1.018, "standard_error": 0.074, "cells": 128, "mean_from_the_stack_with_no_layer": -0.753}, "r2SCAN": {"vacuum_step_hafnia_less_silica_eV": -0.732, "slab_gap_eV": 4.098, "highest_filled_state_shares": {"O": 0.93, "Si": 0.05, "Hf": 0.01, "Th": 0.0, "Ba": 0.01}, "lowest_empty_state_shares": {"O": 0.41, "Si": 0.0, "Hf": 0.57, "Th": 0.02, "Ba": 0.0}, "threshold_shift_V": -1.195, "largest_force_left_eV_per_angstrom": 0.114, "dopants": {"Ba": {"effective_coordination_number": 5.73, "oxygen_bond_angstrom": 2.755, "share_of_its_oxygens_on_Si": 0.67, "share_of_its_oxygens_on_Hf": 0.38}, "Th": {"effective_coordination_number": 5.84, "oxygen_bond_angstrom": 2.322, "share_of_its_oxygens_on_Si": 0.61, "share_of_its_oxygens_on_Hf": 0.48}}, "Si_O_Si_bridges": 37, "oxygens_on_one_Si": 22, "O_O_bonds": 0}, "structure_from_the_learned_potentials": {"cell_angstrom": [10.5, 10.5, 29.0], "elements": "O O O O Si O O Si Si Si O O Si O O O O Si Si O O O O O Si Si O Si O O O O O Si Si Si O Si Si Si Si O O O O O O Si O O O O O O O O O O Si Si Si O O Si O O Si O O O Si O O O O O Hf O O Hf O O O O Hf O O O O O O O Hf O Hf O Hf O O Hf O O Hf Hf Hf Hf O Hf Hf O O Hf O O Hf O O O O O O Hf Hf O Hf O O O O O Hf Hf Hf O O Hf O Hf O O Hf O O O Th O O O O O Ba Ba O Ba Th O O O O Th Th Ba O O", "tags": "10110100000110001001000101100101011111111000110110010101111011101001000121111222212212211111221112221112111221121212212121112112121222221221122211111111111111111111", "positions_angstrom": [[9.683, 6.502, 9.967], [8.428, 9.501, 7.184], [1.09, 2.848, 9.458], [7.255, 3.535, 16.374], [6.46, 1.243, 5.707], [6.433, 5.896, 15.848], [7.334, 5.438, 5.424], [0.918, 10.482, 6.221], [5.293, 10.36, 7.952], [8.407, 6.592, 5.882], [3.147, 2.494, 5.79], [9.833, 1.526, 11.228], [7.611, 5.165, 16.621], [2.041, 4.934, 5.76], [6.105, 4.55, 7.674], [6.341, 0.931, 7.3], [5.204, 10.393, 9.547], [0.314, 2.493, 8.034], [7.405, 8.448, 7.879], [1.636, 5.392, 10.225], [0.814, 1.424, 6.944], [8.409, 8.034, 5.052], [5.873, 8.886, 7.491], [4.89, 5.376, 9.792], [0.693, 5.272, 6.628], [6.201, 0.238, 10.855], [3.172, 3.204, 10.891], [3.574, 0.929, 5.835], [9.287, 2.164, 8.427], [5.252, 2.802, 9.529], [3.861, 0.274, 7.311], [9.227, 6.866, 13.15], [2.281, 0.068, 5.323], [0.883, 9.559, 9.109], [1.91, 3.563, 13.612], [1.673, 3.811, 10.663], [4.296, 6.444, 12.039], [0.661, 6.466, 9.405], [9.119, 1.097, 9.795], [7.818, 2.029, 16.829], [10.19, 7.636, 14.19], [7.872, 6.982, 7.375], [10.147, 10.115, 5.273], [5.003, 0.852, 5.037], [6.377, 9.431, 11.73], [9.058, 5.19, 15.888], [0.218, 3.897, 7.293], [4.725, 2.771, 11.085], [1.914, 10.347, 10.068], [9.927, 5.966, 5.857], [1.153, 6.205, 7.856], [9.276, 8.437, 15.253], [7.592, 0.254, 5.047], [0.963, 3.478, 15.027], [3.555, 4.084, 7.801], [1.212, 8.013, 9.636], [0.856, 8.527, 13.421], [5.452, 3.96, 11.941], [9.255, 0.957, 12.763], [6.264, 4.364, 6.042], [5.417, 5.515, 11.369], [9.87, 10.16, 9.415], [6.873, 6.13, 11.581], [4.898, 4.13, 8.714], [7.543, 0.885, 10.151], [6.743, 2.852, 5.592], [3.355, 4.049, 6.175], [1.037, 3.864, 12.197], [0.94, 9.397, 7.425], [4.732, 4.597, 5.487], [8.635, 9.6, 5.574], [7.399, 8.462, 9.45], [4.584, 9.35, 22.147], [2.456, 9.155, 18.466], [8.43, 7.442, 20.331], [3.248, 0.398, 20.277], [2.883, 9.519, 16.509], [7.353, 0.603, 23.907], [2.055, 9.348, 21.941], [0.813, 2.35, 23.529], [7.352, 7.606, 23.919], [2.619, 2.162, 13.28], [7.352, 4.098, 23.913], [4.909, 4.104, 23.956], [9.766, 8.772, 17.201], [4.909, 7.598, 23.958], [4.588, 2.352, 22.142], [3.484, 8.008, 15.423], [6.094, 8.109, 19.619], [2.831, 4.126, 20.161], [2.066, 2.165, 17.426], [4.713, 5.887, 18.751], [6.058, 2.35, 23.536], [9.831, 9.349, 22.15], [0.91, 1.462, 15.915], [2.528, 0.445, 15.163], [2.636, 2.218, 19.401], [4.911, 0.602, 23.958], [7.304, 5.858, 21.958], [6.056, 9.35, 23.539], [0.062, 1.012, 13.839], [9.959, 9.29, 19.198], [6.229, 2.253, 19.968], [0.808, 5.85, 23.532], [7.773, 9.396, 19.717], [2.852, 6.044, 19.474], [7.894, 9.145, 17.717], [3.47, 7.6, 22.427], [6.052, 5.851, 23.539], [8.612, 0.759, 20.32], [7.609, 2.264, 18.495], [8.717, 7.602, 22.44], [1.119, 7.309, 19.925], [7.302, 9.352, 21.954], [6.418, 6.038, 19.781], [4.587, 5.852, 22.139], [10.165, 4.104, 23.96], [3.595, 7.764, 20.357], [2.106, 7.603, 23.905], [6.05, 0.167, 19.858], [9.833, 5.854, 22.146], [9.632, 2.302, 19.226], [0.512, 5.158, 16.469], [0.776, 1.198, 19.642], [3.473, 4.101, 22.424], [0.73, 10.043, 16.666], [4.57, 2.365, 18.865], [2.059, 2.353, 21.941], [10.428, 4.068, 18.162], [2.106, 4.097, 23.898], [1.267, 9.451, 19.977], [3.475, 0.6, 22.424], [8.721, 4.102, 22.439], [10.166, 0.602, 23.959], [9.835, 2.354, 22.146], [0.811, 9.348, 23.531], [6.095, 4.174, 20.316], [8.723, 0.601, 22.436], [2.106, 0.598, 23.895], [3.263, 9.034, 12.488], [4.532, 9.39, 19.366], [2.057, 5.857, 21.945], [10.164, 7.598, 23.963], [7.308, 2.356, 21.952], [9.923, 5.906, 19.542], [9.066, 9.874, 12.428], [5.212, 1.338, 11.626], [2.178, 5.567, 17.614], [7.695, 5.592, 18.239], [9.064, 3.909, 20.351], [3.928, 8.178, 10.117], [8.0, 4.361, 13.455], [8.103, 1.913, 13.227], [4.402, 4.205, 16.665], [8.352, 7.964, 11.342], [2.906, 4.778, 14.019], [4.657, 9.726, 17.382], [7.082, 0.935, 16.097], [10.288, 6.874, 17.485], [1.873, 0.142, 12.581], [2.758, 7.069, 13.613], [6.519, 9.123, 15.466], [0.74, 6.538, 14.898], [9.503, 1.836, 16.997]]}, "structure_after_r2SCAN": {"cell_angstrom": [10.5, 10.5, 29.0], "elements": "O O O O Si O O Si Si Si O O Si O O O O Si Si O O O O O Si Si O Si O O O O O Si Si Si O Si Si Si Si O O O O O O Si O O O O O O O O O O Si Si Si O O Si O O Si O O O Si O O O O O Hf O O Hf O O O O Hf O O O O O O O Hf O Hf O Hf O O Hf O O Hf Hf Hf Hf O Hf Hf O O Hf O O Hf O O O O O O Hf Hf O Hf O O O O O Hf Hf Hf O O Hf O Hf O O Hf O O O Th O O O O O Ba Ba O Ba Th O O O O Th Th Ba O O", "tags": "10110100000110001001000101100101011111111000110110010101111011101001000121111222212212211111221112221112111221121212212121112112121222221221122211111111111111111111", "positions_angstrom": [[9.614, 6.295, 9.837], [8.428, 9.501, 7.184], [1.112, 2.801, 9.435], [6.817, 2.81, 16.009], [6.46, 1.243, 5.707], [6.103, 5.255, 15.497], [7.334, 5.438, 5.424], [0.918, 10.482, 6.221], [5.293, 10.36, 7.952], [8.407, 6.592, 5.882], [3.147, 2.494, 5.79], [9.673, 1.533, 11.168], [7.224, 4.421, 16.244], [2.041, 4.934, 5.76], [6.105, 4.55, 7.674], [6.341, 0.931, 7.3], [5.206, 10.316, 9.546], [0.314, 2.493, 8.034], [7.405, 8.448, 7.879], [1.607, 5.358, 10.272], [0.814, 1.424, 6.944], [8.409, 8.034, 5.052], [5.873, 8.886, 7.491], [4.845, 5.336, 9.805], [0.693, 5.272, 6.628], [6.224, 0.15, 10.879], [3.158, 3.212, 10.929], [3.574, 0.929, 5.835], [9.287, 2.164, 8.427], [5.19, 2.751, 9.476], [3.861, 0.274, 7.311], [9.163, 6.243, 12.825], [2.281, 0.068, 5.323], [0.859, 9.518, 9.082], [1.721, 3.087, 13.488], [1.649, 3.739, 10.652], [4.355, 6.247, 12.135], [0.622, 6.398, 9.39], [9.06, 1.066, 9.705], [7.368, 1.31, 16.454], [9.949, 6.977, 14.011], [7.872, 6.982, 7.375], [10.147, 10.115, 5.273], [5.003, 0.852, 5.037], [6.398, 9.285, 11.687], [8.694, 4.42, 15.546], [0.218, 3.897, 7.293], [4.671, 2.638, 11.029], [1.934, 10.235, 10.027], [9.927, 5.966, 5.857], [1.153, 6.205, 7.856], [8.876, 7.73, 14.95], [7.592, 0.254, 5.047], [0.749, 2.941, 14.85], [3.555, 4.084, 7.801], [1.052, 7.966, 9.671], [0.582, 7.965, 13.355], [5.477, 3.786, 11.881], [9.045, 0.651, 12.514], [6.264, 4.364, 6.042], [5.412, 5.348, 11.368], [9.889, 10.199, 9.322], [6.88, 5.928, 11.458], [4.898, 4.13, 8.714], [7.491, 0.786, 10.017], [6.743, 2.852, 5.592], [3.355, 4.049, 6.175], [0.924, 3.726, 12.136], [0.94, 9.397, 7.425], [4.732, 4.597, 5.487], [8.635, 9.6, 5.574], [7.426, 8.432, 9.439], [4.072, 8.535, 21.811], [2.007, 8.287, 18.07], [7.922, 6.632, 19.992], [2.72, -0.445, 19.93], [2.449, 8.883, 16.196], [6.841, -0.212, 23.57], [1.543, 8.533, 21.605], [0.301, 1.535, 23.193], [6.841, 6.791, 23.582], [2.277, 1.676, 13.0], [6.841, 3.284, 23.577], [4.398, 3.289, 23.619], [9.333, 8.07, 16.915], [4.398, 6.783, 23.622], [4.077, 1.537, 21.806], [3.148, 7.397, 15.152], [5.623, 7.326, 19.19], [2.396, 3.333, 19.856], [1.727, 1.455, 17.122], [4.283, 5.121, 18.418], [5.546, 1.536, 23.199], [9.32, 8.534, 21.814], [0.445, 0.831, 15.7], [2.019, -0.21, 14.817], [2.183, 1.434, 19.091], [4.399, -0.212, 23.622], [6.792, 5.044, 21.622], [5.545, 8.535, 23.203], [-0.349, 0.781, 13.738], [9.513, 8.502, 18.912], [5.796, 1.451, 19.62], [0.296, 5.036, 23.195], [7.296, 8.606, 19.383], [2.445, 5.25, 19.163], [7.456, 8.415, 17.39], [2.958, 6.785, 22.09], [5.541, 5.036, 23.203], [8.106, -0.011, 19.967], [7.121, 1.464, 18.102], [8.205, 6.787, 22.104], [0.673, 6.501, 19.61], [6.791, 8.537, 21.618], [5.992, 5.24, 19.421], [4.075, 5.037, 21.803], [9.653, 3.289, 23.624], [3.118, 7.005, 20.023], [1.594, 6.788, 23.569], [5.567, -0.634, 19.567], [9.321, 5.039, 21.81], [9.144, 1.529, 18.874], [0.14, 4.47, 16.218], [0.296, 0.466, 19.235], [2.961, 3.286, 22.087], [0.272, 9.393, 16.391], [4.116, 1.524, 18.582], [1.548, 1.538, 21.605], [10.037, 3.326, 17.886], [1.594, 3.282, 23.562], [0.856, 8.579, 19.625], [2.963, -0.214, 22.088], [8.209, 3.288, 22.102], [9.654, -0.213, 23.622], [9.324, 1.539, 21.81], [0.3, 8.533, 23.194], [5.64, 3.383, 19.936], [8.211, -0.213, 22.099], [1.594, -0.217, 23.558], [2.931, 8.518, 12.339], [4.076, 8.617, 19.019], [1.545, 5.042, 21.609], [9.652, 6.784, 23.626], [6.796, 1.541, 21.616], [9.455, 5.114, 19.233], [9.362, 9.624, 12.017], [5.142, 1.213, 11.573], [1.785, 4.839, 17.336], [7.272, 4.794, 17.88], [8.558, 3.114, 20.014], [3.982, 8.09, 10.144], [8.044, 3.825, 13.012], [7.641, 1.278, 12.808], [4.028, 3.445, 16.33], [8.337, 7.686, 11.243], [2.798, 4.211, 13.944], [4.194, 9.136, 17.07], [6.676, 0.159, 15.682], [9.818, 6.159, 17.206], [1.48, -0.392, 12.482], [2.457, 6.47, 13.333], [6.001, 8.292, 15.215], [0.463, 5.886, 14.717], [9.046, 1.162, 16.643]]}, "run_times": ["melt and quench of 2 cells with the learned potential PET-MAD, 64 runs (164 atoms): 2,105 to 6,146 s each on 4 vCPUs (AMD EPYC, Intel Xeon).", "r²SCAN relaxation, 128 runs (164 atoms): 163 to 2,644 s each on 16 vCPUs (AMD EPYC, Intel Xeon).", "HSE06 single point, 4 runs (164 atoms): 470 to 730 s each on 16 vCPUs (AMD EPYC, Intel Xeon)."]}